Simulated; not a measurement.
{"formula": "CoSbS3", "space_group": "Pnma", "property": "point defect", "of": {"defect": "N on S's site", "site": ["S", "4c", 0.2813, 0.25, 0.2067]}, "method": {"name": "HSE06 supercell at one k-point, with the atoms held where r²SCAN left them after a search in PBEsol, and corrected for its size", "program": "VASP 6.6.1, with our DFT code for the band gap and the permittivities, and pydefect 0.10.1 for the correction"}, "notes": ["Charges from +1 to −1 were calculated, in a supercell of 80 atoms whose images lie 11.1 Å apart. There, at one mean-value k-point, away from Γ, VASP relaxed twelve defect structures with PBEsol, and then, with r²SCAN, the best at each charge that the defect held. A relaxation stops, often at its first step in the second functional, once it is predicted to gain under 4 meV more in the first or 8 meV in the second, and that gain is counted. One that runs out of steps may have up to 50 meV left. The size correction (after Kumagai and Oba) uses a static permittivity of 19 to 62 by axis. Of three sites it is on the one that is lowest at a charge of −1, by 0.90 and 1.02 eV in PBEsol. Its other charges were started only there, and on another site its levels may differ.", "VASP then ran HSE06 on three of the defect's structures and on the perfect cell, with the atoms held. Those are the states that were stable in r²SCAN or might become so, and the hybrid hasn't tested any other charge. The valence-band top is the perfect cell's highest level, moved by r²SCAN's step from its k-point to the true top, and the gap of 1.1 eV is HSE06's by our DFT code. These values leave out spin–orbit coupling, which hardly changes the ground state's gap.", "This method can miss carriers that trap themselves on low-spin Co in its oxides, so it may miss one on Co here, and a shallow level may in truth be deep.", "Only the nearest neighbours are listed, so longer bonds may be left out.", "A shallow level's depth isn't the hybrid's own, since the model takes its mass and permittivity from the study in r²SCAN. HSE06 may make the gap of a non-magnetic compound of Co far too wide, as it does pyrite's by over 1 eV, so levels may lie nearer one edge or both than is given."], "caution": "The crystal's structure or ground state is in some doubt; see the notes after the results.", "values": {"host_band_gap_eV": 1.05, "stable_charges": [0, -1], "transition_levels": [{"charges": "0/-1", "above_valence_band_eV": 0.01, "below_conduction_band_eV": 1.04, "kind": "shallow acceptor"}]}, "structure": {"cell": {"a": 8.502, "b": 3.537, "c": 12.551}, "sites": [["Co", "4c", 0.1565, 0.25, 0.0463], ["Sb", "4c", 0.0191, 0.25, 0.6653], ["S", "4c", 0.1831, 0.25, 0.4925], ["S", "4c", 0.2813, 0.25, 0.2067], ["S", "4c", 0.4991, 0.25, 0.5969]], "relaxed_in": "r²SCAN", "starting_structure": "a calculated one from the Alexandria database"}, "ground_state": {"method": "r²SCAN", "program": "our DFT code", "energy_above_hull_meV_per_atom": 36, "magnetic_order": "none"}, "notes_on_the_results": {"notes": ["As the Fermi level rises through the gap, the defect's charge goes from 0 to −1. (0/−1) is shallow: no deeper state of its hole was found, and a hydrogen-like model with a calculated band mass of 0.78 free-electron masses binds it by roughly 0.011 eV. No positive state was found to be stable in the gap (though the crossing (+1/−1) lies only 0.10 eV inside the valence band).", "Counting from the valence-band top, the study from r²SCAN's energies, in the same gap, has (0/−1) shallow, about 0.011 eV from the valence-band top by a hydrogen-like model.", "At a charge of −1, it has 1 Co at 2.02 Å and 2 Sb at 2.05 Å, where S had 1 Co at 2.28 Å and 2 Sb at 2.51 Å, and lies 0.4 Å off the site.", "The remaining notes are on the crystal's structure and ground state.", "In r²SCAN, a gap as narrow as this crystal's is often half the real one, or less."], "on_the_method": {"known_error": "Only two deep acceptors' levels were checked, which were 0.06 and 0.13 eV deeper than measured."}}, "run_times": {"this_property": ["Our DFT code, r²SCAN single point (20 atoms, 32 k-points): 16 s on 4 vCPUs (Intel Xeon).", "Our DFT code, r²SCAN single point (20 atoms, 165 k-points): 17 s on 16 vCPUs (Intel Xeon).", "Our DFT code, HSE06 single point with band energies (20 atoms, 48 k-points, bands at 5 k-points): 94 s on 32 vCPUs (AMD EPYC).", "Our DFT code, r²SCAN single point with band energies (20 atoms, 64 k-points, bands at 4 k-points): 33 s on 4 vCPUs (Intel Xeon).", "Our DFT code, r²SCAN DFPT Γ-point phonons, permittivity and Born charges with their ground state (20 atoms, 60 k-points, further k-points of its own for the field's response): 5.7 min on 16 vCPUs (Intel Xeon).", "Our DFT code, r²SCAN DFPT Γ-point phonons with their ground state (20 atoms, 240 k-points): 4.7 min on 16 vCPUs (Intel Xeon).", "pydefect, finite-size charge corrections, 13 runs: 2 to 3 s each on 4 vCPUs, summing to 34 s.", "Its runs, timed or not, include those on the perfect crystal, and the semilocal search for the defect's structures."]}}